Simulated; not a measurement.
{"formula": "Rb6Si10O23", "space_group": "Amm2", "property": "vacancy", "of": {"defect": "O vacancy", "site": ["O", "4c", 0.2481, 0, 0.5184], "charge": 0}, "method": {"name": "r²SCAN supercell, relaxed in a fixed cell", "program": "dft", "known_error": "In 25 pure metals the vacancy's energy was 0.3 eV from the measured one on average and up to 1.1 eV off, and O's in twelve oxides 0.8 eV and up to 1.9; no alloy or metallic compound was checked, and of magnetic compounds only two oxides, whose O vacancies were 0.3 and 0.9 eV too high."}, "notes": ["It is in a supercell of 117 atoms that repeats every 12.3 Å.", "In the compound the chemical potential of O is at most its element's, and wherever it is lower, the vacancy costs less by as much.", "Only the neutral defect was calculated, though in a crystal with a gap a charged one may cost less.", "An element's sites are numbered in the order in which the structure lists them.", "The remaining notes are on the crystal's structure and ground state.", "The gap in r²SCAN is typically 20 to 30% too narrow, by our tests."], "structure": {"cell": {"a": 8.06, "b": 16.308, "c": 9.344}, "sites": [["Rb", "2a", 0, 0, 0], ["Rb", "2b", 0.5, 0, 0.0076], ["Rb", "4d", 0, 0.1215, 0.6356], ["Rb", "4e", 0.5, 0.1189, 0.6487], ["Si", "4c", 0.1997, 0, 0.3559], ["Si", "8f", 0.1906, 0.1955, 0.9734], ["Si", "8f", 0.3119, 0.1731, 0.2745], ["O", "2a", 0, 0, 0.3256], ["O", "4c", 0.2481, 0, 0.5184], ["O", "4d", 0, 0.1872, 0.0346], ["O", "4e", 0.5, 0.1854, 0.3337], ["O", "8f", 0.1906, 0.2147, 0.3906], ["O", "8f", 0.2493, 0.1208, 0.881], ["O", "8f", 0.2705, 0.077, 0.2582], ["O", "8f", 0.2999, 0.2159, 0.1191]], "relaxed_in": "r²SCAN", "starting_structure": "a measured one from the Crystallography Open Database"}, "values": {"formation_energy_with_its_atom_put_in_its_element_eV": 5.31, "the_same_with_no_atom_moved_eV": 5.58, "element_as": "O₂ molecules", "change_of_net_moment_muB": 0.0}, "ground_state": {"method": "r²SCAN", "program": "dft", "energy_above_hull_meV_per_atom": 0, "magnetic_order": "none"}, "notes_on_the_results": {"notes": ["Of the sites that DFT relaxed, the cheapest is O2.", "Relaxing moves the nearest atom, Si, by 0.13 Å inwards.", "The crystal's gap in r²SCAN is 5.13 eV, and the vacancy leaves 2.0 electrons in it, about 1.7 eV above the valence band.", "A learned potential (PET-OMat) gave DFT its first guesses, and found no other low minimum by pushing the atoms around this vacancy. Also relaxed: O6, 0.03 eV higher (its largest move is Rb's 0.16 Å and its highest filled level lies about 1.8 eV above the valence band); O4, 0.10 eV higher (its largest move is O's 0.58 Å and its shortest new contact is Si–Si at 2.37 Å); O7, 0.19 eV higher (its largest move is O's 0.63 Å and its shortest new contact is Si–Si at 2.40 Å); O8, 0.19 eV higher; O5, 0.22 eV higher; O3, 0.26 eV higher; O1, 0.31 eV higher."]}, "run_times": {"this_property": ["The learned potential PET-OMat, relaxations of a supercell with a vacancy (116 atoms, 8 defect positions): 7.8 min on 16 vCPUs (Intel Xeon).", "r²SCAN relaxation in a fixed cell, 15 runs (4 k-points): from 29 s (116 atoms, 7 steps) to 67 s (116 atoms, 12 steps) on 16 vCPUs (AMD EPYC), summing to 11 min.", "r²SCAN single point, 40 runs: from 16 s to 78 s (both of those: 116 atoms, 4 k-points) on 16 vCPUs, summing to 24 min.", "r²SCAN single point (39 atoms, 12 k-points): 18 s on 4 vCPUs (AMD EPYC).", "Together these used 11 vCPU-hours.", "Its runs, timed or not, include those on the perfect crystal, but not any shared ones behind its element's energy."]}}